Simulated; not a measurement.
{"formula": "MnNbTe4", "space_group": "P2/m", "property": "electric field gradients and quadrupole couplings", "method": {"name": "r²SCAN+rVV10", "program": "dft", "known_error": "In our tests on 74 crystals, none a known magnet or with a U, 83 quadrupole couplings lay typically 10% from the measured ones, but small ones can be far off, and in four salts with nearly degenerate d orbitals Fe's Mössbauer splittings were mostly 1.6 to 3 times too large."}, "notes": ["The gradients are for atoms at rest. Vzz is the tensor's principal value of largest size. A coupling is the size of eQVzz/h, for the isotope's tabulated quadrupole moment Q (Stone, IAEA, INDC(NDS)-0833, 2021). A site's number counts its element's sites in the structure's order.", "Spin–orbit coupling is left out, which can move the gradients at and beside Te. In our tests it moved some heavy elements' by next to nothing, and Bi's in Bi₂Se₃ by over half.", "The gradients are those of the magnetic state, whose order, uneven filling of the orbitals or slight distortion can give a site a gradient or an asymmetry that the structure's symmetry forbids. Where it makes a site's atoms differ, the largest is given. An NQR line leaves out the hyperfine field of that order, which would split it.", "The remaining notes are on the crystal's structure and ground state.", "r²SCAN+rVV10 can give a metal moments that are too large, or that the real one lacks, and can choose the wrong order."], "caution": "Some of these results are doubtful; see the notes after them.", "values": {"sites": {"Mn": {"Vzz_1e21_V_per_m2": 2.63, "asymmetry": 0.17, "isotope": "55Mn", "quadrupole_coupling_size_MHz": 21.0, "highest_NQR_line_MHz": 6.25}, "Nb": {"Vzz_1e21_V_per_m2": 6.08, "asymmetry": 0.4, "Vzz_axis": "along b", "isotope": "93Nb", "quadrupole_coupling_size_MHz": 47.1, "highest_NQR_line_MHz": 7.74}, "Te1": {"Vzz_1e21_V_per_m2": 16.9, "asymmetry": 0.72}, "Te2": {"Vzz_1e21_V_per_m2": -18.2, "asymmetry": 0.16}}}, "structure": {"cell": {"a": 6.834, "b": 3.802, "c": 6.391, "beta": 90.52}, "sites": [["Mn", "1a", 0, 0, 0], ["Nb", "1e", 0.5, 0.5, 0], ["Te", "2m", 0.3337, 0, 0.2661], ["Te", "2n", 0.1604, 0.5, 0.752]], "relaxed_in": "r²SCAN+rVV10", "starting_structure": "a calculated one from the Alexandria database"}, "ground_state": {"method": "r²SCAN+rVV10", "program": "dft", "energy_above_hull_meV_per_atom": 65, "magnetic_order": "ferromagnetic", "kind_of_order_is_decided_in_this_method": false}, "notes_on_the_results": {"notes": ["By Löwdin's projections, Nb's d orbitals hold 4.18 electrons, and dxy + dx²−y² − (dxz + dyz)/2 − dz² is +0.11, with z along the axis of Vzz. These counts move charge from anions to cations, so they compare only between sites with like neighbours, and to about 0.03 electron. A positive imbalance makes Vzz more positive, but uneven p orbitals, which aren't counted, often outweigh it.", "At Mn, Te1 and Te2, a coarser mesh of k-points may change the gradient by up to a quarter, or by 0.04 × 10²¹ V/m² where it is small.", "The remaining notes are on the crystal's structure and ground state.", "The magnetic order is undecided, since the lowest states are too close to rank with confidence."]}, "run_times": {"this_property": ["r²SCAN+rVV10 single point with electric field gradients, 2 runs (6 atoms, spin-polarised): 2.2 min (1,120 k-points) and 2.7 min (2,340 k-points) on 16 vCPUs (Intel Xeon).", "r²SCAN+rVV10 single point (6 atoms, 512 k-points, spin-polarised): 67 s on 16 vCPUs (Intel Xeon).", "Together these used 97 vCPU-minutes."]}}